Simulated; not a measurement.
{"formula": "RbH4Cl", "space_group": "Pmmn", "property": "effective masses", "method": {"name": "r²SCAN without spin–orbit coupling or phonons, as the bare bands' conductivity masses, averaged over each edge's carriers at 300 K", "program": "The DFT code and BoltzTraP2 26.3.1", "known_error": "We have no test on bands as narrow as its holes', whose masses depend strongly on the functional, and whose real carriers often hop as small polarons, while in our tests the electrons' masses of 12 semiconductors were 8% off HSE06's."}, "notes": ["A carrier's mass is the harmonic mean over directions.", "The distance to the next band is the least at one k-point, among the states within 0.1 eV of the edge.", "Coordinates of k are in the reciprocal axes of the conventional cell.", "The remaining notes are on the crystal's structure and ground state.", "The gap in r²SCAN is typically 20 to 30% too narrow, by our tests."], "values": {"electron_mass_mₑ": 0.84, "electron_masses_by_direction_mₑ": {"along b": 0.65, "along a": 0.84, "along c": 1.2}, "electron_density_of_states_mass_mₑ": 0.95, "effective_density_of_conduction_states_at_300_K_per_cm3": 2.3e+19, "conduction_bottom_at": "Γ", "distance_to_the_next_conduction_band_eV": 0.89, "hole_mass_mₑ": 4.0, "hole_masses_by_direction_mₑ": {"along b": 1.8, "along a": 8.7, "along c": 13}, "hole_density_of_states_mass_mₑ": 5.6, "effective_density_of_valence_states_at_300_K_per_cm3": 3.3e+20, "valence_top_at": "zone-boundary point k = (0, 0, 0.5)", "distance_to_the_next_valence_band_eV": 0.0}, "structure": {"origin_choice": 2, "cell": {"a": 5.143, "b": 6.503, "c": 6.184}, "sites": [["Rb", "2a", 0.25, 0.25, 0.1765], ["H", "4e", 0.25, 0.0112, 0.6498], ["H", "4e", 0.25, 0.5598, 0.5547], ["Cl", "2b", 0.25, 0.75, 0.1414]], "relaxed_in": "r²SCAN", "starting_structure": "a calculated one from the Alexandria database"}, "ground_state": {"method": "r²SCAN", "program": "dft", "energy_above_hull_meV_per_atom": 31, "magnetic_order": "none"}, "notes_on_the_results": {"notes": ["The remaining notes are on the crystal's structure and ground state.", "The crystal's relaxation began in space group P-1 with 12 atoms in the primitive cell, and ended within 0.03 Å of the higher symmetry of space group Pmmn."]}, "run_times": {"this_property": ["r²SCAN single point with band energies (12 atoms, 48 k-points, bands at 54 k-points): 12 s on 4 vCPUs (Intel Xeon).", "r²SCAN single point with band energies, 4 runs (12 atoms, 48 k-points): from 4 s (bands at 320 k-points) to 9 s (bands at 263 k-points) on 16 vCPUs, summing to 22 s.", "BoltzTraP2, band interpolation and Boltzmann transport (12 atoms, 7 bands, 543 irreducible k-points): 5 s on 4 vCPUs (AMD EPYC).", "Together these used 7.0 vCPU-minutes."]}}